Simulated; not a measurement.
{"formula": "YCo2Ge2", "space_group": "I4/mmm", "property": "phonon-limited electrical resistivity", "method": {"name": "An attempt at harmonic phonons and their coupling to each spin's electrons by linear response in PBEsol, without spin–orbit coupling", "program": "dft", "known_error": "It leaves out magnons and disorder of the spins, and in our tests it gave 0.24 to 0.79 times the measured resistivities of seven magnets that are ordered at 300 K, and Fe's current a polarisation of 21%, against 77% measured in a film (arXiv:2412.20531)."}, "notes": ["It's in PBEsol since we don't run r²SCAN's linear response on magnets.", "The remaining notes are on the crystal's structure and ground state.", "r²SCAN can give a metal moments that are too large, or that the real one lacks, and can choose the wrong order."], "caution": "The crystal's structure or ground state is in some doubt; see the notes after the results.", "values": {"resistivity_300K_microohm_cm": null}, "structure": {"cell": {"a": 4.003, "c": 9.853}, "sites": [["Y", "2a", 0, 0, 0], ["Co", "4d", 0, 0.5, 0.25], ["Ge", "4e", 0, 0, 0.3694]], "relaxed_in": "r²SCAN", "starting_structure": "a calculated one from the Materials Project"}, "ground_state": {"method": "r²SCAN", "program": "dft", "energy_above_hull_meV_per_atom": 0, "magnetic_order": "antiferromagnetic"}, "notes_on_the_results": {"notes": ["No value is given. PBEsol loses its moments, so the response would be of another state than the ground state's. Either state may be the real one.", "The remaining notes are on the crystal's structure and ground state.", "In its magnetic order, a distortion strains the crystal by up to 1.1%, which is averaged out in the structure that is given."]}, "run_times": {"this_property": ["PBEsol single point, 3 runs (10 atoms): from 6 s (72 k-points, spin-polarised) to 22 s (640 k-points, spin-polarised) on 4 vCPUs, summing to 40 s.", "PBEsol relaxation (10 atoms, 240 k-points, spin-polarised, 7 steps): 38 s on 4 vCPUs (Intel Xeon 6975P-C).", "Together these used 5.2 vCPU-minutes."]}}